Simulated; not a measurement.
{"formula": "CsBe2(HPO4)(PO4)", "space_group": "P-1", "property": "band gap", "method": {"name": "HSE06, without phonons or spin–orbit coupling, but for the values that name the coupling", "program": "dft"}, "values": {"band_gap_eV": 7.56, "gap_type": "direct", "valence_top_at": "Γ", "conduction_bottom_at": "Γ", "least_direct_gap_eV": 7.56, "band_gap_with_spin_orbit_eV": 7.56}, "structure": {"cell": {"a": 4.896, "b": 10.746, "c": 13.047, "alpha": 92.51, "beta": 92.49, "gamma": 91}, "sites": [["Cs", "2i", 0.2337, 0.2445, 0.3292], ["Cs", "2i", 0.2455, 0.7778, 0.1548], ["Be", "2i", 0.1659, 0.4317, 0.0429], ["Be", "2i", 0.2203, 0.9533, 0.8718], ["Be", "2i", 0.2877, 0.3314, 0.6644], ["Be", "2i", 0.316, 0.9351, 0.4626], ["H", "2i", 0.2303, 0.5034, 0.5493], ["H", "2i", 0.3311, 0.7251, 0.845], ["P", "2i", 0.1869, 0.0563, 0.6628], ["P", "2i", 0.2216, 0.6692, 0.457], ["P", "2i", 0.2778, 0.1534, 0.0425], ["P", "2i", 0.326, 0.5209, 0.84], ["O", "2i", 0.0809, 0.3651, 0.568], ["O", "2i", 0.091, 0.0957, 0.1187], ["O", "2i", 0.1106, 0.9733, 0.373], ["O", "2i", 0.1521, 0.517, 0.937], ["O", "2i", 0.1965, 0.288, 0.0218], ["O", "2i", 0.2301, 0.1922, 0.6986], ["O", "2i", 0.2257, 0.4226, 0.7619], ["O", "2i", 0.2591, 0.8014, 0.5029], ["O", "2i", 0.2731, 0.9718, 0.7485], ["O", "2i", 0.2746, 0.0814, 0.939], ["O", "2i", 0.2741, 0.652, 0.7955], ["O", "2i", 0.3112, 0.5884, 0.5501], ["O", "2i", 0.3628, 0.0324, 0.5664], ["O", "2i", 0.3748, 0.4927, 0.1277], ["O", "2i", 0.3972, 0.645, 0.3657], ["O", "2i", 0.4254, 0.8417, 0.9095]], "relaxed_in": "r²SCAN", "starting_structure": "a calculated one from the Materials Project"}, "ground_state": {"method": "r²SCAN", "program": "dft", "energy_above_hull_meV_per_atom": 0, "band_gap_eV": 6.44, "magnetic_order": "none"}, "notes_on_the_results": {"notes": ["Spin–orbit coupling doesn't change the gap in r²SCAN on this structure, and so is taken not to change HSE06's."], "on_the_method": {"known_error": "In our tests on 19 crystals other than halides to which it gave over 6 eV, HSE06 missed the measured gap, mostly an edge of absorption, by 0.65 eV on average, and was usually too narrow."}}, "run_times": {"this_property": ["HSE06 single point with band energies (56 atoms, 8 k-points, bands at 5 k-points): 39 s on 32 vCPUs (AMD EPYC).", "r²SCAN+SOC single point with band energies (56 atoms, 16 k-points, with a search for the band edges over many further k-points): 44 s on 16 vCPUs (AMD EPYC).", "Together these used 33 vCPU-minutes.", "Of these, the runs added for a study of the band edges with spin–orbit coupling (methods run: r²SCAN+SOC) used 12 vCPU-minutes.", "A calculation may also rest on runs that weren't added for it."]}}